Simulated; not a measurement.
{"material": "amorphous Sn₅₂In₄₈ oxide", "family": "amorphous oxide semiconductors", "design": {"base": "In", "second": "Sn", "second_percent": 52, "third": null, "third_percent": 0, "fourth": null, "fourth_percent": 0}, "nominal_atomic_percent": {"In": 17.39, "O": 63.77, "Sn": 18.84}, "method": "One cell of this glass, which learned potentials quenched from the melt and DFT then relaxed. One cell's values scatter about the glass's. Springs kept the hot anions from pairing. So fast a quench leaves more disorder than a real glass has, and the composition may really crystallise or unmix. VASP then calculated the cells in r²SCAN+rVV10 at one k-point, without spin. A cell counts as relaxed if no force is over 0.15 eV/Å. A learned potential proposes how the ions follow a strain or a field, and directions in which it slides are pinned. That can leave one cell's modulus a fifth too high. The moduli are Voigt's averages, an upper bound. Neighbours are counted within 1.32 times the cation's usual distance to its three nearest anions, and their means are over the cations. The mean bond length averages each kind of bond's median. The formation energy is from the elements' crystals and molecules, whose runs had their own cutoff and k-meshes, with no correction. The electrons' responses are plain r²SCAN's. ε∞ is from our DFT code, by perturbation theory on a 3×3×3 mesh, with the cells as VASP had relaxed them. The ions' part of κ is VASP's, with Born charges from a finite field at one k-point. The spectrum is VASP's, of independent electrons on a 3×3×3 mesh, with the empty bands raised by HSE06's shift. Tauc's line is fitted where α is 30,000 to 200,000 per cm, and no gap is given where it ends well below the cells' lowest transitions. The index is at 633 nm, from our DFT code's ε∞, with that spectrum's dispersion.", "check_against_measurements": {"summary": "Against measurements on dense films and bulk glasses of oxides and oxynitrides, this method's mean error, and its root-mean-square error in a change, were: density 1% low and 5% (45 cases); Young's modulus 18% low and 21% (29 cases); index 1% high and 3% (34 cases); dielectric constant κ 3% low and 37% (76 cases); Tauc gap 13% low and 23% (31 cases, and 1 with no value). Over amorphous materials of all sorts, they were 1% high and 2% for 50 bond lengths, and 1% high and 13% for 53 coordination numbers. No formation energy or thermal conductivity was compared. Those cases had ε∞ from VASP's finite field at one k-point, so the index and κ with our DFT code's ε∞ haven't been compared with measurements.", "properties": {"density": {"bar": "met", "least_change_taken_as_resolved": "12%"}, "Young's modulus": {"bar": "missed, with an error in a change of 21% (23% among films), against a bar of 11% and 64% for predicting no change", "least_change_taken_as_resolved": "26%"}, "refractive index": {"bar": "missed, with an error in a change of 4.1% among films, against a bar of 3.5% and 19% for predicting no change", "least_change_taken_as_resolved": "7%"}, "dielectric constant κ": {"bar": "missed, with an error in a change of 37% (45% among films), against a bar of 15% and 90% for predicting no change", "least_change_taken_as_resolved": "57%"}, "mean bond length": {"bar": "missed, with an error in a change of 2.7% among films, against a bar of 2% and 22% for predicting no change", "least_change_taken_as_resolved": "4%"}, "mean coordination number": {"bar": "missed, with an error in a change of 13% (15% among films), against a bar of 10% and 69% for predicting no change", "least_change_taken_as_resolved": "17%"}}}, "atoms_in_the_cell": {"In": 18, "O": 65, "Sn": 19}, "density_g_per_cm3": 6.711, "youngs_modulus_gpa": 130.966, "mean_coordination": 5.892, "mean_bond_length_angstrom": 2.119, "formation_energy_ev_per_atom": -1.777, "static_dielectric_constant": 14.093, "refractive_index": 2.156, "bulk_modulus_gpa": 121.268, "shear_modulus_gpa": 49.608, "electronic_dielectric_constant": 4.382, "hse06_gap_between_levels_at_gamma_ev": 2.22, "failures": [], "structure_from_the_learned_potential": {"cubic_cell_side_angstrom": 10.994, "positions_angstrom": {"In": [[1.554, 8.326, 5.038], [1.36, 0.507, 6.696], [3.321, 3.259, 6.634], [3.255, 4.11, 0.661], [1.534, 5.308, 3.496], [10.542, 3.396, 6.373], [6.792, 8.092, 6.857], [5.679, 1.849, 2.926], [10.385, 8.523, 1.402], [1.153, 1.58, 0.848], [3.404, 9.045, 7.881], [10.034, 6.411, 5.552], [7.983, 7.619, 10.378], [10.081, 10.481, 9.365], [6.871, 4.742, 5.391], [7.373, 9.837, 1.708], [4.454, 7.325, 2.732], [7.46, 7.254, 3.461]], "O": [[2.527, 7.355, 6.765], [4.291, 2.217, 8.167], [4.824, 10.19, 8.91], [6.025, 5.949, 2.46], [3.296, 9.219, 3.664], [2.742, 5.933, 1.842], [0.391, 6.856, 0.545], [0.388, 7.04, 3.961], [4.957, 3.979, 10.276], [4.996, 9.158, 6.265], [1.981, 3.076, 2.096], [3.007, 0.426, 0.432], [7.15, 0.946, 1.749], [3.322, 5.936, 10.397], [1.378, 9.074, 1.238], [7.908, 7.006, 8.345], [5.99, 0.375, 4.615], [3.256, 6.652, 4.354], [0.509, 1.566, 4.919], [2.006, 7.917, 9.304], [7.465, 3.34, 10.441], [9.78, 8.79, 10.36], [8.646, 5.038, 6.523], [8.429, 7.758, 1.609], [8.427, 8.06, 5.337], [6.891, 9.373, 10.706], [6.115, 8.798, 3.012], [4.999, 7.187, 7.898], [6.085, 6.74, 5.33], [0.263, 5.394, 7.091], [7.868, 9.746, 7.737], [8.959, 2.677, 5.167], [7.004, 1.449, 7.653], [10.839, 4.46, 4.653], [7.98, 3.698, 1.878], [10.362, 3.049, 0.108], [8.449, 0.664, 10.125], [2.486, 3.779, 4.706], [10.432, 10.94, 7.388], [4.874, 4.489, 5.951], [10.834, 8.058, 6.696], [1.267, 2.576, 7.424], [4.995, 3.434, 1.773], [0.831, 4.862, 9.725], [2.327, 2.647, 10.281], [8.717, 0.02, 5.021], [5.657, 1.187, 10.195], [6.306, 6.224, 10.644], [2.499, 9.893, 6.036], [9.693, 3.337, 8.355], [10.687, 4.843, 2.235], [8.982, 5.659, 10.34], [0.007, 9.826, 4.695], [9.463, 10.252, 2.169], [9.82, 1.97, 2.461], [1.255, 0.46, 2.635], [2.311, 10.861, 8.484], [3.218, 1.321, 5.57], [6.522, 2.871, 4.547], [3.888, 8.506, 1.053], [0.314, 0.963, 10.047], [3.833, 0.767, 3.095], [3.265, 5.098, 7.857], [8.397, 5.483, 4.034], [6.504, 4.54, 8.16]], "Sn": [[8.48, 5.056, 8.489], [4.232, 10.503, 5.004], [3.657, 0.841, 9.568], [4.189, 6.349, 6.094], [8.512, 2.048, 0.662], [2.923, 10.153, 1.933], [10.304, 0.371, 3.644], [6.413, 4.638, 0.938], [2.237, 2.002, 3.832], [1.579, 6.23, 8.262], [4.93, 5.702, 9.214], [9.381, 3.811, 3.395], [6.083, 2.754, 9.008], [9.585, 9.535, 6.185], [2.307, 7.433, 0.315], [6.775, 10.717, 9.213], [10.574, 5.091, 0.325], [7.401, 1.407, 5.653], [0.48, 2.861, 9.279]]}}, "structure_relaxed_by_dft": {"cubic_cell_side_angstrom": 10.989, "positions_angstrom": {"In": [[1.55, 8.322, 5.029], [1.36, 0.504, 6.693], [3.313, 3.261, 6.634], [3.251, 4.11, 0.66], [1.529, 5.307, 3.489], [10.541, 3.39, 6.358], [6.793, 8.087, 6.851], [5.68, 1.849, 2.923], [10.384, 8.492, 1.45], [1.146, 1.581, 0.855], [3.4, 9.042, 7.882], [10.017, 6.413, 5.528], [7.978, 7.613, 10.378], [10.085, 10.459, 9.375], [6.863, 4.732, 5.397], [7.376, 9.832, 1.712], [4.439, 7.32, 2.728], [7.434, 7.253, 3.466]], "O": [[2.522, 7.349, 6.755], [4.293, 2.214, 8.157], [4.831, 10.195, 8.885], [6.01, 5.948, 2.45], [3.283, 9.209, 3.66], [2.738, 5.938, 1.838], [0.397, 6.853, 0.544], [0.371, 7.061, 3.919], [4.943, 3.974, 10.256], [4.994, 9.131, 6.25], [1.98, 3.078, 2.101], [3.009, 0.425, 0.428], [7.155, 0.947, 1.757], [3.334, 5.949, 10.398], [1.373, 9.079, 1.238], [7.909, 7.006, 8.336], [5.999, 0.353, 4.623], [3.237, 6.64, 4.347], [0.506, 1.584, 4.916], [2.007, 7.917, 9.295], [7.46, 3.333, 10.439], [9.77, 8.779, 10.391], [8.641, 5.034, 6.51], [8.415, 7.746, 1.623], [8.42, 8.064, 5.329], [6.876, 9.367, 10.706], [6.09, 8.804, 3.007], [5.0, 7.185, 7.889], [6.079, 6.737, 5.313], [0.24, 5.397, 7.092], [7.872, 9.744, 7.732], [8.945, 2.676, 5.149], [7.005, 1.451, 7.646], [10.839, 4.469, 4.647], [7.971, 3.697, 1.884], [10.354, 3.047, 0.102], [8.453, 0.65, 10.135], [2.489, 3.783, 4.705], [10.434, 10.932, 7.397], [4.867, 4.493, 5.96], [10.829, 8.05, 6.688], [1.269, 2.575, 7.419], [4.993, 3.429, 1.765], [0.836, 4.857, 9.712], [2.328, 2.652, 10.276], [8.724, 0.027, 5.026], [5.655, 1.189, 10.2], [6.306, 6.216, 10.632], [2.502, 9.887, 6.037], [9.69, 3.327, 8.343], [10.683, 4.837, 2.224], [8.97, 5.65, 10.341], [0.017, 9.831, 4.709], [9.466, 10.242, 2.183], [9.827, 1.971, 2.458], [1.264, 0.452, 2.646], [2.309, 10.86, 8.484], [3.23, 1.318, 5.564], [6.486, 2.865, 4.563], [3.889, 8.514, 1.044], [0.318, 0.956, 10.048], [3.844, 0.759, 3.086], [3.248, 5.093, 7.864], [8.387, 5.484, 4.028], [6.512, 4.535, 8.148]], "Sn": [[8.486, 5.054, 8.478], [4.235, 10.485, 4.997], [3.658, 0.848, 9.562], [4.186, 6.355, 6.081], [8.515, 2.048, 0.664], [2.918, 10.149, 1.929], [10.305, 0.374, 3.647], [6.41, 4.635, 0.938], [2.244, 2.002, 3.834], [1.57, 6.229, 8.249], [4.925, 5.699, 9.203], [9.377, 3.818, 3.388], [6.082, 2.753, 9.005], [9.577, 9.533, 6.191], [2.307, 7.438, 0.313], [6.777, 10.711, 9.215], [10.575, 5.089, 0.315], [7.398, 1.404, 5.649], [0.482, 2.854, 9.273]]}}, "run_times": ["melt and quench on the learned potential PET-MAD-S 1.6 (97 atoms): 3,631 s on 16 vCPUs (Intel Xeon).", "r²SCAN response to a field in our DFT code, 4 runs (97 to 102 atoms): 27 to 31 s each on one H100."]}